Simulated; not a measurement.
{"formula": "La3Ni4Ge4", "space_group": "Immm", "property": "surface energy and work function", "of": {"face": "(0 1 0)", "termination": "La3Ni4Ge4, with La3Ni4Ge4 at 2.10 Å beneath it as cut"}, "method": {"name": "r²SCAN on a slab", "program": "dft", "known_error": "In our r²SCAN tests, work functions were 0.2 eV too low on average and up to 0.7 (37 faces of 16 crystals), and five elements' mean surface energies within 21% of measurement; compounds' are untested."}, "notes": ["The slab has no spin, so any moment that Ni would take up at the face is left out.", "The surface stress is rough: in our test on one face of a metal, it went from 0.8 to 1.9 N/m with the mesh and the thickness.", "The cut breaks 15.8 La–Ge (3.21 to 3.25 Å), 11.8 La–Ni (3.13 to 3.22 Å), 7.9 Ni–Ge (2.37 to 2.43 Å) and 3.9 Ni–Ni (2.98 Å) bonds per nm², for the two new faces together.", "The slab is bare and stoichiometric. A learned potential (PET-OMat) chose its cut and starting positions, from which r²SCAN relaxed it. A reconstruction may have been missed, and no other thickness was tried."], "values": {"surface_energy_J_per_m2": 1.37, "work_function_eV": 3.61, "tensile_surface_stress_averaged_over_directions_N_per_m": 1.3, "outer_atoms_move_out_from_slab_middle_A": {"La": {"least": -0.18, "greatest": -0.01}, "Ni": -0.28, "Ge": {"least": 0.01, "greatest": 0.12}}}, "structure": {"cell": {"a": 4.232, "b": 4.197, "c": 23.947}, "sites": [["La", "2a", 0, 0, 0], ["La", "4j", 0.5, 0, 0.3489], ["Ni", "4i", 0, 0, 0.2483], ["Ni", "4j", 0.5, 0, 0.0998], ["Ge", "4i", 0, 0, 0.4461], ["Ge", "4j", 0.5, 0, 0.2005]], "relaxed_in": "r²SCAN", "starting_structure": "a calculated one from the Open Quantum Materials Database", "slab": {"atoms": 55, "thickness_A": 10.5, "surface_cell": {"a": 4.23, "b": 23.95, "gamma": 90.0}}}, "ground_state": {"method": "r²SCAN", "program": "dft", "energy_above_hull_meV_per_atom": 0, "magnetic_order": "none"}, "run_times": {"this_property": ["The learned potential PET-OMat, first guess at the structure, which DFT may not use (11 atoms): 7 s on 4 vCPUs (AMD EPYC).", "The learned potential PET-OMat, screening and relaxations of candidate slabs, 3 runs (at most 112 atoms): from 47 s (1 face) to 5.0 min (15 faces) on 16 vCPUs (AMD EPYC), summing to 6.7 min.", "r²SCAN relaxation in a fixed cell, 3 runs (18 k-points, cell with vacuum): from 82 s (55 atoms, 6 steps) to 1.8 min (44 atoms, 7 steps) on 16 vCPUs (AMD EPYC), summing to 4.9 min.", "r²SCAN single point, 6 runs: from 56 s (11 atoms, 1,209 k-points) to 86 s (44 atoms, 39 k-points, cell with vacuum) on 16 vCPUs (AMD EPYC), summing to 7.3 min.", "Together these used 5.0 vCPU-hours.", "These runs were for 3 cuts of its faces together."]}}